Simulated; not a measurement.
{"formula": "TiPd4Zn5", "space_group": "P4/mmm", "property": "relaxed structure and formation energy", "method": {"name": "r²SCAN", "program": "dft", "known_error": "On alloys and other crystals with few anions or none in our tests, it missed measured formation enthalpies by 0.05 eV per atom and volumes by 1.5% on average. Its competing phases and elements may have used any of our builds. Put on one zero, their energies agreed within 0.13 meV per atom in nine of ten, but about one magnetic run in fifty ended in another state."}, "notes": ["DFT took every step of the relaxation. No distortion of lower symmetry was looked for, except any that an order of spins or orbitals brings, so the crystal may be unstable against one.", "The hull is built from a list of measured and predicted phases of these elements, in the same method. Most of those were relaxed by a learned potential and then loosely by DFT, which in a few left the potential's cell as it was.", "In our tests the cohesive energies of 22 transition metals missed by 0.4 eV per atom on average, and a compound carries its elements' errors in proportion.", "The states at the Fermi level are averaged over about 0.1 eV.", "A label such as Pd1 counts that element's sites, in the structure's order.", "The formation energy is relative to ω-Ti (lower in r²SCAN than its usual form), fcc Pd (ferromagnetic in r²SCAN, unlike the real metal; the moments lower that metal by about 10 meV per Pd atom) and hcp Zn.", "Our list of phases has no other structure of this formula, so none was compared.", "r²SCAN can give a metal moments that are too large, or that the real one lacks, and can choose the wrong order."], "caution": "Some of these results are doubtful; see the notes after them.", "values": {"formation_energy_eV_per_atom": -0.506, "energy_above_hull_meV_per_atom": 34, "cohesive_energy_eV_per_atom": 3.35, "band_gap_eV": 0.0, "states_at_fermi_level_per_eV_per_atom": 0.39, "unenhanced_sommerfeld_coefficient_mJ_per_K2_per_mol_of_atoms": 0.91, "density_g_per_cm3": 9.33, "volume_Å3_per_atom": 14.25, "magnetic_order": "antiferromagnetic", "kind_of_order_is_decided_in_this_method": false, "net_moment_μB_per_formula_unit": 0.0, "dimensions_of_bonding": 3, "is_polar": false, "nearest_neighbours_Å": {"Pd–Zn": 2.61, "Ti–Zn": 2.75}, "neighbours": {"Ti": "8 Zn at 2.75 Å, 4 Ti at 3.06 Å and 2 Pd at 3.17 Å", "Pd1": "8 Zn (4 at 2.61 and 4 at 2.62 Å), 5 Pd (1 at 2.97 and 4 at 3.06 Å) and 1 Ti at 3.17 Å", "Pd2": "8 Zn (4 at 2.62 and 4 at 2.63 Å) and 6 Pd (2 at 2.97 and 4 at 3.06 Å)", "Zn1": "8 Pd at 2.62 Å and 6 Zn (2 at 2.98 and 4 at 3.06 Å)", "Zn2": "4 Pd at 2.61 Å, 4 Ti at 2.75 Å and 5 Zn (1 at 2.93 and 4 at 3.06 Å)", "Zn3": "8 Pd (4 at 2.62 and 4 at 2.63 Å) and 6 Zn (1 at 2.93, 1 at 2.98 and 4 at 3.06 Å)"}, "lowest_mixture_of_other_formulas": [{"formula": "PdZn", "space_group": "P4/mmm", "share_of_atoms": 0.667, "formation_energy_eV_per_atom": -0.596, "structure_is_from": "the Materials Project"}, {"formula": "TiZn2", "space_group": "P6_3/mmc", "share_of_atoms": 0.2, "formation_energy_eV_per_atom": -0.29, "structure_is_from": "the Materials Project"}, {"formula": "TiPd2Zn", "space_group": "I4/mmm", "share_of_atoms": 0.133, "formation_energy_eV_per_atom": -0.634, "structure_is_from": "Alexandria"}], "energy_above_that_mixture_meV_per_atom": 34, "lower_form_from_a_second_start": {"space_group": "P4/mmm", "cell": {"a": 2.919, "c": 16.722}, "sites": [["Ti", "1a", 0, 0, 0], ["Pd", "2g", 0, 0, 0.2081], ["Pd", "2g", 0, 0, 0.402], ["Zn", "1d", 0.5, 0.5, 0.5], ["Zn", "2h", 0.5, 0.5, 0.1109], ["Zn", "2h", 0.5, 0.5, 0.3041]]}}, "structure": {"cell": {"a": 3.057, "c": 15.241}, "sites": [["Ti", "1a", 0, 0, 0], ["Pd", "2g", 0, 0, 0.2077], ["Pd", "2g", 0, 0, 0.4026], ["Zn", "1d", 0.5, 0.5, 0.5], ["Zn", "2h", 0.5, 0.5, 0.1117], ["Zn", "2h", 0.5, 0.5, 0.3043]], "relaxed_in": "r²SCAN", "before_relaxation": {"source": "a calculated one from the Alexandria database", "space_group": "P4/mmm", "cell": {"a": 3.12, "c": 15.079}, "sites": [["Ti", "1a", 0, 0, 0], ["Pd", "2g", 0, 0, 0.2035], ["Pd", "2g", 0, 0, 0.4014], ["Zn", "1d", 0.5, 0.5, 0.5], ["Zn", "2h", 0.5, 0.5, 0.108], ["Zn", "2h", 0.5, 0.5, 0.302]]}}, "notes_on_the_results": {"notes": ["In a separate calculation of its elastic constants at 0 K, a strain lowered the structure's energy, so it came out mechanically unstable. These values are for it undistorted.", "Started from a learned potential's guess instead, DFT relaxes the crystal into another form, with space group P4/mmm and 14.25 Å³ per atom, which is 3 meV per atom lower. That form is antiferromagnetic, with moments of up to 0.74 μB within atomic spheres.", "Neighbours in that form: Ti has 8 Zn at 2.77 Å and 4 Ti at 2.92 Å [cuboctahedron]. Pd1 has 8 Zn (4 at 2.61 and 4 at 2.63 Å) and 4 Pd at 2.92 Å. Pd2 has 8 Zn (4 at 2.63 and 4 at 2.64 Å) and 4 Pd at 2.92 Å. Zn1 has 8 Pd at 2.64 Å and 4 Zn at 2.92 Å. Zn2 has 4 Pd at 2.63 Å, 4 Ti at 2.77 Å and 4 Zn at 2.92 Å. Zn3 has 8 Pd (4 at 2.61 and 4 at 2.63 Å) and 4 Zn at 2.92 Å. The shortest Ti–Pd distance is 3.48 Å.", "The other values and the later notes are of the crystal, and not of that form.", "The magnetic order is undecided, since the lowest states are too close to rank with confidence."]}, "run_times": {"relaxation_and_ground_state": ["The learned potential PET-MAD, first guess at the structure, which DFT may not use (10 atoms): 21 s on 4 vCPUs (AMD EPYC).", "r²SCAN single point, 10 runs (10 atoms): from 9 s (64 k-points, spin-polarised) to 29 s (576 k-points, spin-polarised) on 4 vCPUs (AMD EPYC), summing to 2.8 min.", "r²SCAN single point, 21 runs (spin-polarised): from 9 s (20 atoms, 128 k-points, light settings) to 2.0 min (40 atoms, 288 k-points) on 16 vCPUs (AMD EPYC), summing to 11 min.", "r²SCAN relaxation, 3 runs (10 atoms, spin-polarised): from 11 s (288 k-points, 4 steps) to 22 s (576 k-points, 5 steps) on 16 vCPUs (AMD EPYC), summing to 49 s.", "r²SCAN relaxation (10 atoms, 98 k-points, spin-polarised, 5 steps): 13 s on 4 vCPUs (AMD EPYC).", "r²SCAN single point with band energies (20 atoms, 338 k-points, bands at 120 k-points, spin-polarised): 40 s on 16 vCPUs (AMD EPYC).", "Together these used 3.5 vCPU-hours."]}}